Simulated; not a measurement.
{"series": "on α-cristobalite SiO₂(101) with 4.9 single silanols per nm²: a precursor of Si binds at O–H and loses NMe₂ as HNMe₂", "what_changes": "the rest of the precursor", "about": "These values are gathered from the members' own records, and the series may have further members that aren't given here. A pair of members is compared in the methods that have both. The methods disagree on it if two put it in opposite orders, each by more than any stated margin, and it's otherwise too close to tell if one is within that margin. Signs are counted likewise. A percentage is null where the mean size is within the margin. Agreement between methods doesn't show that they're right.", "quantities": [{"quantity": "the barrier from the lowest earlier minimum on the surface to the saddle, in eV", "methods_and_checks": ["Plane-wave PAW DFT on slabs in VASP 6.6.1, with no zero-point terms. A learned potential proposed the structures, r²SCAN+rVV10 converged them, and any other method is a single point on those. This sort of step missed our check against measurements. Against 4 measured apparent activation energies, of silanes with silica's OH and of water with Al–CH₃, with zero-point terms added, r²SCAN+rVV10 was off by 0.27 eV on average (31% of their mean size), and too low in 2. On the same structures the error was 0.26 eV (30%) in HSE06-D3(BJ), 0.28 eV (33%) in rev-vdW-DF2, 0.48 eV (56%) in RPBE. Of 5 differences over 0.3 eV between those cases, r²SCAN+rVV10 had the right sign in 3, and was off by 0.45 eV (55%) on average. One reference was measured in supercritical CO₂, and one is our slope through two measured rates. No barrier of a metal precursor, or on a nitride, was checked. As a rough test of energies, one molecule's ligand exchanges in r²SCAN+rVV10 released this share of a whole cycle's measured heat, which includes the film's condensation: 72% for Al₂O₃. These checks, and any counts of repeated searches, are from calculations in our DFT code, another code. On our DFT code's structures for 81 cases, VASP's barriers and energies differed from that code's by a mean 0.016 eV in r²SCAN+rVV10 (1.4% of their mean size), by 0.009 eV or less in HSE06-D3(BJ) and RPBE (under 1%), and by 0.031 eV in rev-vdW-DF2 (3%). In the 38 quickest of 64 cases that were repeated whole, r²SCAN+rVV10's values differed by a median 0.013 eV (1%). But three of those searches ended with another path or site, and had values up to fourfold, or 1.5 eV, apart. RPBE has no dispersion term, so can put a state that dispersion binds, as it does a large adsorbed molecule, far too high. The methods' agreement is therefore also counted without it. A value “on a cluster” is a hybrid's on the slab, corrected to the named method on a cluster that is cut from it, and so isn't independent of that hybrid's."], "members": [{"member": "Si(NMe₂)₄", "r²SCAN+rVV10": 0.82, "HSE06-D3(BJ)": 0.92, "rev-vdW-DF2": 0.75, "RPBE": 1.09, "ωB97M-V on a cluster": 0.84}, {"member": "SiH₂(NMe₂)₂", "note": "Other bonds changed too, so its value isn't this step's."}, {"member": "SiH₃(NMe₂)", "r²SCAN+rVV10": 0.31, "CCSD(T) on a cluster": 0.33, "HSE06-D3(BJ)": 0.36, "rev-vdW-DF2": 0.27, "RPBE": 0.54, "ωB97M-V on a cluster": 0.3}, {"member": "SiMe(NMe₂)₃", "r²SCAN+rVV10": 0.61, "HSE06-D3(BJ)": 0.71, "rev-vdW-DF2": 0.62, "RPBE": 0.94, "ωB97M-V on a cluster": 0.63}], "agreement": {"margin": 0.03, "all methods but RPBE and ωB97M-V on a cluster and CCSD(T) on a cluster": {"on_each_member's_sign": {"agree": 3, "disagree": 0}, "on_each_pair's_order": {"agree": 3, "disagree": 0}}, "all methods": {"on_each_member's_sign": {"agree": 3, "disagree": 0}, "on_each_pair's_order": {"agree": 3, "disagree": 0}}, "HSE06-D3(BJ) against r²SCAN+rVV10": {"on_each_member's_sign": {"agree": 3, "disagree": 0}, "on_each_pair's_order": {"agree": 3, "disagree": 0}, "mean_difference": 0.0833, "mean_absolute_difference_as_percent_of_the_mean_size": 14.4, "mean_absolute_difference_in_changes_between_members_as_percent_of_their_mean_size": 9.8}, "rev-vdW-DF2 against r²SCAN+rVV10": {"on_each_member's_sign": {"agree": 3, "disagree": 0}, "on_each_pair's_order": {"agree": 3, "disagree": 0}, "mean_difference": -0.0333, "mean_absolute_difference_as_percent_of_the_mean_size": 6.9, "mean_absolute_difference_in_changes_between_members_as_percent_of_their_mean_size": 15.7}, "RPBE against r²SCAN+rVV10": {"on_each_member's_sign": {"agree": 3, "disagree": 0}, "on_each_pair's_order": {"agree": 3, "disagree": 0}, "mean_difference": 0.277, "mean_absolute_difference_as_percent_of_the_mean_size": 47.7, "mean_absolute_difference_in_changes_between_members_as_percent_of_their_mean_size": 19.6}, "ωB97M-V on a cluster against r²SCAN+rVV10": {"on_each_member's_sign": {"agree": 3, "disagree": 0}, "on_each_pair's_order": {"agree": 3, "disagree": 0}, "mean_difference": 0.01, "mean_absolute_difference_as_percent_of_the_mean_size": 2.9, "mean_absolute_difference_in_changes_between_members_as_percent_of_their_mean_size": 5.9}}}, {"quantity": "the largest rise on the whole way from the reactants to the products, any desorption included, in eV", "methods_and_checks": ["Plane-wave PAW DFT on slabs in VASP 6.6.1, with no zero-point terms. A learned potential proposed the structures, r²SCAN+rVV10 converged them, and any other method is a single point on those. This sort of step missed our check against measurements. Against 4 measured apparent activation energies, of silanes with silica's OH and of water with Al–CH₃, with zero-point terms added, r²SCAN+rVV10 was off by 0.27 eV on average (31% of their mean size), and too low in 2. On the same structures the error was 0.26 eV (30%) in HSE06-D3(BJ), 0.28 eV (33%) in rev-vdW-DF2, 0.48 eV (56%) in RPBE. Of 5 differences over 0.3 eV between those cases, r²SCAN+rVV10 had the right sign in 3, and was off by 0.45 eV (55%) on average. One reference was measured in supercritical CO₂, and one is our slope through two measured rates. No barrier of a metal precursor, or on a nitride, was checked. As a rough test of energies, one molecule's ligand exchanges in r²SCAN+rVV10 released this share of a whole cycle's measured heat, which includes the film's condensation: 72% for Al₂O₃. These checks, and any counts of repeated searches, are from calculations in our DFT code, another code. On our DFT code's structures for 81 cases, VASP's barriers and energies differed from that code's by a mean 0.016 eV in r²SCAN+rVV10 (1.4% of their mean size), by 0.009 eV or less in HSE06-D3(BJ) and RPBE (under 1%), and by 0.031 eV in rev-vdW-DF2 (3%). In the 38 quickest of 64 cases that were repeated whole, r²SCAN+rVV10's values differed by a median 0.013 eV (1%). But three of those searches ended with another path or site, and had values up to fourfold, or 1.5 eV, apart. RPBE has no dispersion term, so can put a state that dispersion binds, as it does a large adsorbed molecule, far too high. The methods' agreement is therefore also counted without it. A value “on a cluster” is a hybrid's on the slab, corrected to the named method on a cluster that is cut from it, and so isn't independent of that hybrid's."], "members": [{"member": "Si(NMe₂)₄", "r²SCAN+rVV10": 0.82, "HSE06-D3(BJ)": 0.92, "rev-vdW-DF2": 0.75, "RPBE": 1.47, "ωB97M-V on a cluster": 0.84}, {"member": "SiH₂(NMe₂)₂", "note": "Other bonds changed too, so its value isn't this step's."}, {"member": "SiH₃(NMe₂)", "r²SCAN+rVV10": 0.78, "CCSD(T) on a cluster": 0.72, "HSE06-D3(BJ)": 0.75, "rev-vdW-DF2": 0.7, "RPBE": 0.54, "ωB97M-V on a cluster": 0.74}, {"member": "SiMe(NMe₂)₃", "r²SCAN+rVV10": 0.61, "HSE06-D3(BJ)": 0.71, "rev-vdW-DF2": 0.62, "RPBE": 1.08, "ωB97M-V on a cluster": 0.63}], "agreement": {"margin": 0.03, "all methods but RPBE and ωB97M-V on a cluster and CCSD(T) on a cluster": {"on_each_member's_sign": {"agree": 3, "disagree": 0}, "on_each_pair's_order": {"agree": 3, "disagree": 0}}, "all methods": {"on_each_member's_sign": {"agree": 3, "disagree": 0}, "on_each_pair's_order": {"agree": 2, "disagree": 1}}, "HSE06-D3(BJ) against r²SCAN+rVV10": {"on_each_member's_sign": {"agree": 3, "disagree": 0}, "on_each_pair's_order": {"agree": 3, "disagree": 0}, "mean_difference": 0.0567, "mean_absolute_difference_as_percent_of_the_mean_size": 10.4, "mean_absolute_difference_in_changes_between_members_as_percent_of_their_mean_size": 61.9}, "rev-vdW-DF2 against r²SCAN+rVV10": {"on_each_member's_sign": {"agree": 3, "disagree": 0}, "on_each_pair's_order": {"agree": 3, "disagree": 0}, "mean_difference": -0.0467, "mean_absolute_difference_as_percent_of_the_mean_size": 7.2, "mean_absolute_difference_in_changes_between_members_as_percent_of_their_mean_size": 42.9}, "RPBE against r²SCAN+rVV10": {"on_each_member's_sign": {"agree": 3, "disagree": 0}, "on_each_pair's_order": {"agree": 2, "disagree": 1}, "mean_difference": 0.293, "mean_absolute_difference_as_percent_of_the_mean_size": 61.5, "mean_absolute_difference_in_changes_between_members_as_percent_of_their_mean_size": 423.8}, "ωB97M-V on a cluster against r²SCAN+rVV10": {"on_each_member's_sign": {"agree": 3, "disagree": 0}, "on_each_pair's_order": {"agree": 3, "disagree": 0}, "mean_difference": 0.0, "mean_absolute_difference_as_percent_of_the_mean_size": 3.6, "mean_absolute_difference_in_changes_between_members_as_percent_of_their_mean_size": 28.6}}}, {"quantity": "the saddle's energy from the gas, in eV", "methods_and_checks": ["Plane-wave PAW DFT on slabs in VASP 6.6.1, with no zero-point terms. A learned potential proposed the structures, r²SCAN+rVV10 converged them, and any other method is a single point on those. This sort of step missed our check against measurements. Against 4 measured apparent activation energies, of silanes with silica's OH and of water with Al–CH₃, with zero-point terms added, r²SCAN+rVV10 was off by 0.27 eV on average (31% of their mean size), and too low in 2. On the same structures the error was 0.26 eV (30%) in HSE06-D3(BJ), 0.28 eV (33%) in rev-vdW-DF2, 0.48 eV (56%) in RPBE. Of 5 differences over 0.3 eV between those cases, r²SCAN+rVV10 had the right sign in 3, and was off by 0.45 eV (55%) on average. One reference was measured in supercritical CO₂, and one is our slope through two measured rates. No barrier of a metal precursor, or on a nitride, was checked. As a rough test of energies, one molecule's ligand exchanges in r²SCAN+rVV10 released this share of a whole cycle's measured heat, which includes the film's condensation: 72% for Al₂O₃. These checks, and any counts of repeated searches, are from calculations in our DFT code, another code. On our DFT code's structures for 81 cases, VASP's barriers and energies differed from that code's by a mean 0.016 eV in r²SCAN+rVV10 (1.4% of their mean size), by 0.009 eV or less in HSE06-D3(BJ) and RPBE (under 1%), and by 0.031 eV in rev-vdW-DF2 (3%). In the 38 quickest of 64 cases that were repeated whole, r²SCAN+rVV10's values differed by a median 0.013 eV (1%). But three of those searches ended with another path or site, and had values up to fourfold, or 1.5 eV, apart. RPBE has no dispersion term, so can put a state that dispersion binds, as it does a large adsorbed molecule, far too high. The methods' agreement is therefore also counted without it. A value “on a cluster” is a hybrid's on the slab, corrected to the named method on a cluster that is cut from it, and so isn't independent of that hybrid's."], "members": [{"member": "Si(NMe₂)₄", "r²SCAN+rVV10": -0.19, "HSE06-D3(BJ)": -0.08, "rev-vdW-DF2": -0.15, "RPBE": 1.47, "ωB97M-V on a cluster": -0.18}, {"member": "SiH₂(NMe₂)₂", "note": "Its own record lists a doubt. Its barrier is out of a deeper well, in which a bond has already changed.", "r²SCAN+rVV10": -0.68, "CCSD(T) on a cluster": -0.64, "HSE06-D3(BJ)": -0.61, "rev-vdW-DF2": -0.66, "RPBE": 0.61, "ωB97M-V on a cluster": -0.67}, {"member": "SiH₃(NMe₂)", "r²SCAN+rVV10": -0.42, "CCSD(T) on a cluster": -0.4, "HSE06-D3(BJ)": -0.39, "rev-vdW-DF2": -0.45, "RPBE": 0.39, "ωB97M-V on a cluster": -0.41}, {"member": "SiMe(NMe₂)₃", "r²SCAN+rVV10": -0.46, "HSE06-D3(BJ)": -0.35, "rev-vdW-DF2": -0.37, "RPBE": 1.08, "ωB97M-V on a cluster": -0.44}], "agreement": {"margin": 0.03, "all methods but RPBE and ωB97M-V on a cluster and CCSD(T) on a cluster": {"on_each_member's_sign": {"agree": 4, "disagree": 0}, "on_each_pair's_order": {"agree": 5, "disagree": 1}}, "all methods": {"on_each_member's_sign": {"agree": 0, "disagree": 4}, "on_each_pair's_order": {"agree": 4, "disagree": 2}}, "HSE06-D3(BJ) against r²SCAN+rVV10": {"on_each_member's_sign": {"agree": 4, "disagree": 0}, "on_each_pair's_order": {"agree": 5, "disagree": 1}, "mean_difference": 0.08, "mean_absolute_difference_as_percent_of_the_mean_size": 18.3, "mean_absolute_difference_in_changes_between_members_as_percent_of_their_mean_size": 18.5}, "rev-vdW-DF2 against r²SCAN+rVV10": {"on_each_member's_sign": {"agree": 4, "disagree": 0}, "on_each_pair's_order": {"agree": 5, "disagree": 1}, "mean_difference": 0.03, "mean_absolute_difference_as_percent_of_the_mean_size": 10.3, "mean_absolute_difference_in_changes_between_members_as_percent_of_their_mean_size": 25.2}, "RPBE against r²SCAN+rVV10": {"on_each_member's_sign": {"agree": 0, "disagree": 4}, "on_each_pair's_order": {"agree": 4, "disagree": 2}, "mean_difference": 1.32, "mean_absolute_difference_as_percent_of_the_mean_size": 302.9, "mean_absolute_difference_in_changes_between_members_as_percent_of_their_mean_size": 185.4}, "ωB97M-V on a cluster against r²SCAN+rVV10": {"on_each_member's_sign": {"agree": 4, "disagree": 0}, "on_each_pair's_order": {"agree": 5, "disagree": 0, "too_close_to_tell": 1}, "mean_difference": 0.0125, "mean_absolute_difference_as_percent_of_the_mean_size": 2.9, "mean_absolute_difference_in_changes_between_members_as_percent_of_their_mean_size": 2.0}, "CCSD(T) on a cluster against r²SCAN+rVV10": {"on_each_member's_sign": {"agree": 2, "disagree": 0}, "on_each_pair's_order": {"agree": 1, "disagree": 0}, "mean_difference": 0.03, "mean_absolute_difference_as_percent_of_the_mean_size": 5.5, "mean_absolute_difference_in_changes_between_members_as_percent_of_their_mean_size": 7.7}}}, {"quantity": "the adsorption energy, in eV", "methods_and_checks": ["Plane-wave PAW DFT on slabs in VASP 6.6.1, with no zero-point terms. A learned potential proposed the structures, r²SCAN+rVV10 converged them, and any other method is a single point on those. This sort of step missed our check against measurements. Against 4 measured apparent activation energies, of silanes with silica's OH and of water with Al–CH₃, with zero-point terms added, r²SCAN+rVV10 was off by 0.27 eV on average (31% of their mean size), and too low in 2. On the same structures the error was 0.26 eV (30%) in HSE06-D3(BJ), 0.28 eV (33%) in rev-vdW-DF2, 0.48 eV (56%) in RPBE. Of 5 differences over 0.3 eV between those cases, r²SCAN+rVV10 had the right sign in 3, and was off by 0.45 eV (55%) on average. One reference was measured in supercritical CO₂, and one is our slope through two measured rates. No barrier of a metal precursor, or on a nitride, was checked. As a rough test of energies, one molecule's ligand exchanges in r²SCAN+rVV10 released this share of a whole cycle's measured heat, which includes the film's condensation: 72% for Al₂O₃. These checks, and any counts of repeated searches, are from calculations in our DFT code, another code. On our DFT code's structures for 81 cases, VASP's barriers and energies differed from that code's by a mean 0.016 eV in r²SCAN+rVV10 (1.4% of their mean size), by 0.009 eV or less in HSE06-D3(BJ) and RPBE (under 1%), and by 0.031 eV in rev-vdW-DF2 (3%). In the 38 quickest of 64 cases that were repeated whole, r²SCAN+rVV10's values differed by a median 0.013 eV (1%). But three of those searches ended with another path or site, and had values up to fourfold, or 1.5 eV, apart. RPBE has no dispersion term, so can put a state that dispersion binds, as it does a large adsorbed molecule, far too high. The methods' agreement is therefore also counted without it. A value “on a cluster” is a hybrid's on the slab, corrected to the named method on a cluster that is cut from it, and so isn't independent of that hybrid's."], "members": [{"member": "Si(NMe₂)₄", "r²SCAN+rVV10": -1.02, "HSE06-D3(BJ)": -1.0, "rev-vdW-DF2": -0.9, "RPBE": 0.37, "ωB97M-V on a cluster": -1.02}, {"member": "SiH₂(NMe₂)₂", "note": "Its own record lists a doubt. Its barrier is out of a deeper well, in which a bond has already changed.", "r²SCAN+rVV10": -0.95, "CCSD(T) on a cluster": -0.91, "HSE06-D3(BJ)": -0.95, "rev-vdW-DF2": -0.91, "RPBE": 0.06, "ωB97M-V on a cluster": -0.9}, {"member": "SiH₃(NMe₂)", "r²SCAN+rVV10": -0.73, "CCSD(T) on a cluster": -0.73, "HSE06-D3(BJ)": -0.76, "rev-vdW-DF2": -0.73, "RPBE": -0.15, "ωB97M-V on a cluster": -0.71}, {"member": "SiMe(NMe₂)₃", "r²SCAN+rVV10": -1.07, "HSE06-D3(BJ)": -1.06, "rev-vdW-DF2": -0.99, "RPBE": 0.14, "ωB97M-V on a cluster": -1.07}], "agreement": {"margin": 0.03, "all methods but RPBE and ωB97M-V on a cluster and CCSD(T) on a cluster": {"on_each_member's_sign": {"agree": 4, "disagree": 0}, "on_each_pair's_order": {"agree": 5, "disagree": 0, "too_close_to_tell": 1}}, "all methods": {"on_each_member's_sign": {"agree": 1, "disagree": 3}, "on_each_pair's_order": {"agree": 1, "disagree": 5}}, "HSE06-D3(BJ) against r²SCAN+rVV10": {"on_each_member's_sign": {"agree": 4, "disagree": 0}, "on_each_pair's_order": {"agree": 6, "disagree": 0}, "mean_difference": 0.0, "mean_absolute_difference_as_percent_of_the_mean_size": 1.6, "mean_absolute_difference_in_changes_between_members_as_percent_of_their_mean_size": 14.7}, "rev-vdW-DF2 against r²SCAN+rVV10": {"on_each_member's_sign": {"agree": 4, "disagree": 0}, "on_each_pair's_order": {"agree": 5, "disagree": 0, "too_close_to_tell": 1}, "mean_difference": 0.06, "mean_absolute_difference_as_percent_of_the_mean_size": 6.4, "mean_absolute_difference_in_changes_between_members_as_percent_of_their_mean_size": 36.7}, "RPBE against r²SCAN+rVV10": {"on_each_member's_sign": {"agree": 1, "disagree": 3}, "on_each_pair's_order": {"agree": 1, "disagree": 5}, "mean_difference": 1.05, "mean_absolute_difference_as_percent_of_the_mean_size": 111.1, "mean_absolute_difference_in_changes_between_members_as_percent_of_their_mean_size": 241.3}, "ωB97M-V on a cluster against r²SCAN+rVV10": {"on_each_member's_sign": {"agree": 4, "disagree": 0}, "on_each_pair's_order": {"agree": 6, "disagree": 0}, "mean_difference": 0.0175, "mean_absolute_difference_as_percent_of_the_mean_size": 1.9, "mean_absolute_difference_in_changes_between_members_as_percent_of_their_mean_size": 15.6}, "CCSD(T) on a cluster against r²SCAN+rVV10": {"on_each_member's_sign": {"agree": 2, "disagree": 0}, "on_each_pair's_order": {"agree": 1, "disagree": 0}, "mean_difference": 0.02, "mean_absolute_difference_as_percent_of_the_mean_size": 2.4, "mean_absolute_difference_in_changes_between_members_as_percent_of_their_mean_size": 18.2}}}, {"quantity": "the reaction energy, in eV", "methods_and_checks": ["Plane-wave PAW DFT on slabs in VASP 6.6.1, with no zero-point terms. A learned potential proposed the structures, r²SCAN+rVV10 converged them, and any other method is a single point on those. This sort of step missed our check against measurements. Against 4 measured apparent activation energies, of silanes with silica's OH and of water with Al–CH₃, with zero-point terms added, r²SCAN+rVV10 was off by 0.27 eV on average (31% of their mean size), and too low in 2. On the same structures the error was 0.26 eV (30%) in HSE06-D3(BJ), 0.28 eV (33%) in rev-vdW-DF2, 0.48 eV (56%) in RPBE. Of 5 differences over 0.3 eV between those cases, r²SCAN+rVV10 had the right sign in 3, and was off by 0.45 eV (55%) on average. One reference was measured in supercritical CO₂, and one is our slope through two measured rates. No barrier of a metal precursor, or on a nitride, was checked. As a rough test of energies, one molecule's ligand exchanges in r²SCAN+rVV10 released this share of a whole cycle's measured heat, which includes the film's condensation: 72% for Al₂O₃. These checks, and any counts of repeated searches, are from calculations in our DFT code, another code. On our DFT code's structures for 81 cases, VASP's barriers and energies differed from that code's by a mean 0.016 eV in r²SCAN+rVV10 (1.4% of their mean size), by 0.009 eV or less in HSE06-D3(BJ) and RPBE (under 1%), and by 0.031 eV in rev-vdW-DF2 (3%). In the 38 quickest of 64 cases that were repeated whole, r²SCAN+rVV10's values differed by a median 0.013 eV (1%). But three of those searches ended with another path or site, and had values up to fourfold, or 1.5 eV, apart. RPBE has no dispersion term, so can put a state that dispersion binds, as it does a large adsorbed molecule, far too high. The methods' agreement is therefore also counted without it. A value “on a cluster” is a hybrid's on the slab, corrected to the named method on a cluster that is cut from it, and so isn't independent of that hybrid's."], "members": [{"member": "Si(NMe₂)₄", "note": "In RPBE another of its products lies lower.", "r²SCAN+rVV10": -1.41, "HSE06-D3(BJ)": -1.43, "rev-vdW-DF2": -1.28, "RPBE": -0.38}, {"member": "SiH₂(NMe₂)₂", "note": "Its own record lists a doubt. Its barrier is out of a deeper well, in which a bond has already changed.", "r²SCAN+rVV10": -1.05, "HSE06-D3(BJ)": -1.06, "rev-vdW-DF2": -0.98, "RPBE": -0.62}, {"member": "SiH₃(NMe₂)", "note": "In RPBE another of its products lies lower.", "r²SCAN+rVV10": -0.65, "HSE06-D3(BJ)": -0.7, "rev-vdW-DF2": -0.59, "RPBE": -0.52}, {"member": "SiMe(NMe₂)₃", "r²SCAN+rVV10": -1.38, "HSE06-D3(BJ)": -1.41, "rev-vdW-DF2": -1.28, "RPBE": -0.75}], "agreement": {"margin": 0.03, "all methods but RPBE": {"on_each_member's_sign": {"agree": 4, "disagree": 0}, "on_each_pair's_order": {"agree": 5, "disagree": 0, "too_close_to_tell": 1}}, "all methods": {"on_each_member's_sign": {"agree": 4, "disagree": 0}, "on_each_pair's_order": {"agree": 3, "disagree": 2, "too_close_to_tell": 1}}, "HSE06-D3(BJ) against r²SCAN+rVV10": {"on_each_member's_sign": {"agree": 4, "disagree": 0}, "on_each_pair's_order": {"agree": 5, "disagree": 0, "too_close_to_tell": 1}, "mean_difference": -0.0275, "mean_absolute_difference_as_percent_of_the_mean_size": 2.4, "mean_absolute_difference_in_changes_between_members_as_percent_of_their_mean_size": 5.0}, "rev-vdW-DF2 against r²SCAN+rVV10": {"on_each_member's_sign": {"agree": 4, "disagree": 0}, "on_each_pair's_order": {"agree": 5, "disagree": 0, "too_close_to_tell": 1}, "mean_difference": 0.09, "mean_absolute_difference_as_percent_of_the_mean_size": 8.0, "mean_absolute_difference_in_changes_between_members_as_percent_of_their_mean_size": 9.2}, "RPBE against r²SCAN+rVV10": {"on_each_member's_sign": {"agree": 4, "disagree": 0}, "on_each_pair's_order": {"agree": 3, "disagree": 2, "too_close_to_tell": 1}, "mean_difference": 0.555, "mean_absolute_difference_as_percent_of_the_mean_size": 49.4, "mean_absolute_difference_in_changes_between_members_as_percent_of_their_mean_size": 111.1}}}]}